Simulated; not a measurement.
{"conductor": "TiAl (L10)", "space_group": "P4/mmm (123)", "shape": "a free-standing (001) film with both faces ending in Al", "atoms_in_the_bare_cut's_repeat": "Al3Ti2", "nominal_thickness_nm_at_r²SCAN's_lattice": 1.02, "series": ["The (001) films of TiAl (L10) with both faces ending in Al", "Conductors' bare films of about 1.15 nm in thickness"], "about": "The ballistic conductance counts the channels that are open along the current, with the atoms at rest. It's the most that this perfect periodic structure could pass, with ideal contacts, and isn't a resistivity: a real line conducts far less once it's longer than a mean free path, and roughness can scatter its surface's states most.", "method": "Plane-wave PAW DFT in VASP, in r²SCAN, PBEsol and RPBE, at 450 eV, with the datasets Al and Ti_pv, about 15 Å of vacuum and no dipole correction. The structure is r²SCAN's, and in PBEsol and RPBE it's scaled evenly to that method's own bulk volume, without being relaxed again. The self-consistent run, which gives the work function, has a Gaussian smearing of 0.06 eV, and k-points that span 60 Å or more. In its fixed potential we took the bands and their slopes at 1576 k-points in r²SCAN, on a mesh that is 4 times as fine near the Fermi level. Our own script then continued each level linearly across its cell of that mesh, found the chemical potential at 300 K, and averaged the number of open channels over the electrons' energies. The bulk's values are calculated likewise, along the same direction. The nominal thickness is that of a layer that holds the conductor's atoms at the bulk's mean volume for an atom. The excess energy is at 0 K, over as much of the bulk crystal as its atoms make, with the rest as Al metal. That is a lower bound, as the conductor may form a richer compound before it can stand beside that element. 1 fΩ m² is 10⁻¹⁵ Ω m², and one quantum is 77.5 µS.", "structure_found_by": "It's a flat cut through the crystal. It keeps r²SCAN's bulk lattice along its plane, in the shortest repeat. PBEsol relaxed all its atoms, both as cut and from a shaken start with no symmetry. The shaken one ended no lower, to within 4 meV, so r²SCAN then relaxed the other. Longer repeats and other packings weren't searched, so it needn't be the lowest form, and a real film might reconstruct or break up. r²SCAN's relaxation has 0.1 eV of smearing, and k-points that span 40 Å or more. With those it also tried a start with parallel moments and one with mixed signs. No moment of 0.1 μB stayed that lowers the cell by 3 meV, so the final runs start with no spin.", "tests": "Our sums gave free electrons' exact conductance within 1% in one, two and three dimensions, but they can miscount at a node or a small gap, usually upwards, unless the mesh there is very fine. Several metals' bulk conductances are within about 1% of those that a second code, our DFT code, gave by another method, and CoSi's and CuAl2's within 3%. A finer mesh moved most tested bulks' by at most about 1%. In seven films, of Cu, Ru, Mo, NiAl, MoP, CoSi and NbAs, a cutoff of 600 eV, 5 Å more vacuum, denser k-points or a finer mesh for the bands moved r²SCAN's conductance by at most 1.1%, its excess energy by 0.4% and its work function by 0.03 eV (0.7%). ", "lab_check": "The conductance hasn't been checked against measurements. The work functions missed our check, on 24 clean faces of ten elements, in films of 1.5 nm or more, against Derry, Kern and Worth's recommended values (as arXiv:1902.07811 quotes them). On average r²SCAN's were 0.28 eV (5.9%) off, PBEsol's 0.20 eV (4.2%) and RPBE's 0.41 eV (8.7%), mostly too low, where our mark was 5%. Their changes between faces were 38 to 43% off, against a mark of 35%, though about 89% had the right sign.", "doubts": ["Its planes and directions are indexed in the four-atom, face-centred cell."], "results": {"r²SCAN": {"ballistic_conductance_along": {"[1-10]": {"in_quanta_of_2e2_over_h_per_nm_of_width": 8.35, "per_area_of_the_cross_section_per_fOhm_m2": 0.637, "the_bulk's_per_fOhm_m2": 0.841, "over_the_bulk's": 0.757, "quanta_with_the_chemical_potential_shifted_by_eV": {"-0.2": 10.2, "-0.1": 10.3, "+0.1": 6.37, "+0.2": 4.82}, "conductivity_over_the_bulk's_if_all_states_had_one_lifetime": 0.655}, "[100]": {"in_quanta_of_2e2_over_h_per_nm_of_width": 8.46, "per_area_of_the_cross_section_per_fOhm_m2": 0.645, "the_bulk's_per_fOhm_m2": 0.853, "over_the_bulk's": 0.756, "quanta_with_the_chemical_potential_shifted_by_eV": {"-0.2": 10.5, "-0.1": 10.7, "+0.1": 6.39, "+0.2": 4.84}, "conductivity_over_the_bulk's_if_all_states_had_one_lifetime": 0.655}}, "density_of_states_at_the_chemical_potential_per_eV_and_atom_of_the_conductor": 0.826, "the_bulk's_density_of_states": 0.778, "work_function_eV": 4.09, "excess_energy_eV_per_atom": 0.269, "excess_energy_per_nominal_surface_J_m2": 1.36}, "PBEsol": {"lengths_scaled_by": 0.9942, "ballistic_conductance_along": {"[1-10]": {"in_quanta_of_2e2_over_h_per_nm_of_width": 9.85, "per_area_of_the_cross_section_per_fOhm_m2": 0.756, "the_bulk's_per_fOhm_m2": 0.887, "over_the_bulk's": 0.852, "quanta_with_the_chemical_potential_shifted_by_eV": {"-0.2": 11.2, "-0.1": 11.8, "+0.1": 6.38, "+0.2": 4.36}, "conductivity_over_the_bulk's_if_all_states_had_one_lifetime": 0.7}, "[100]": {"in_quanta_of_2e2_over_h_per_nm_of_width": 9.83, "per_area_of_the_cross_section_per_fOhm_m2": 0.754, "the_bulk's_per_fOhm_m2": 0.895, "over_the_bulk's": 0.843, "quanta_with_the_chemical_potential_shifted_by_eV": {"-0.2": 11.3, "-0.1": 12.3, "+0.1": 6.32, "+0.2": 4.31}, "conductivity_over_the_bulk's_if_all_states_had_one_lifetime": 0.7}}, "density_of_states_at_the_chemical_potential_per_eV_and_atom_of_the_conductor": 1.02, "the_bulk's_density_of_states": 0.891, "work_function_eV": 4.21, "excess_energy_eV_per_atom": 0.274, "excess_energy_per_nominal_surface_J_m2": 1.4}, "RPBE": {"lengths_scaled_by": 1.0112, "ballistic_conductance_along": {"[1-10]": {"in_quanta_of_2e2_over_h_per_nm_of_width": 8.91, "per_area_of_the_cross_section_per_fOhm_m2": 0.672, "the_bulk's_per_fOhm_m2": 0.842, "over_the_bulk's": 0.798, "quanta_with_the_chemical_potential_shifted_by_eV": {"-0.2": 10.9, "-0.1": 10.8, "+0.1": 5.95, "+0.2": 4.22}, "conductivity_over_the_bulk's_if_all_states_had_one_lifetime": 0.663}, "[100]": {"in_quanta_of_2e2_over_h_per_nm_of_width": 8.92, "per_area_of_the_cross_section_per_fOhm_m2": 0.673, "the_bulk's_per_fOhm_m2": 0.849, "over_the_bulk's": 0.792, "quanta_with_the_chemical_potential_shifted_by_eV": {"-0.2": 11.1, "-0.1": 11.4, "+0.1": 5.92, "+0.2": 4.2}, "conductivity_over_the_bulk's_if_all_states_had_one_lifetime": 0.663}}, "density_of_states_at_the_chemical_potential_per_eV_and_atom_of_the_conductor": 1.02, "the_bulk's_density_of_states": 0.905, "work_function_eV": 4.0, "excess_energy_eV_per_atom": 0.237, "excess_energy_per_nominal_surface_J_m2": 1.17}}, "agreement_on_the_conductance_per_area": {"[1-10]": {"range_across_methods_as_percent_of_their_mean": 17, "it_is": "below the bulk's in every method"}, "[100]": {"range_across_methods_as_percent_of_their_mean": 16, "it_is": "below the bulk's in every method"}}, "inside_the_film": {"about": "In r²SCAN. The shares of the conductance along [1-10] weigh each state by its projections on the atoms' spheres, which favour d orbitals.", "layers": 5, "spacings_of_the_top_layers_in_the_bulk_and_here_A": [[2.032, 1.872], [2.032, 2.052], [2.032, 2.052]], "percent_of_the_conductance_by_layer_from_the_top": [["Al", 4.7], ["Ti", 44.0], ["Al", 2.7], ["Ti", 44.0], ["Al", 4.7]]}, "structure_in_r²SCAN": {"repeat_A": [[2.8119, 0.0, 0.0], [0.0, 2.8119, 0.0]], "currents'_directions": {"[1-10]": [1.0, 0.0, 0.0], "[100]": [0.707, 0.707, 0.0]}, "atoms_A": [["Al", 0.0, 0.0, 7.626], ["Ti", 1.406, 1.406, 9.498], ["Al", 0.0, 0.0, 11.55], ["Ti", 1.406, 1.406, 13.602], ["Al", 0.0, 0.0, 15.474]]}, "run_times": ["r²SCAN relaxation of a bulk crystal, in VASP, 3 runs (1 to 2 atoms): 12 to 28 s each on 16 vCPUs (AMD EPYC).", "r²SCAN bands of a bulk crystal, in VASP (2 atoms): 629 s on 16 vCPUs (Intel Xeon).", "PBEsol relaxation of a bulk crystal, in VASP, 4 runs (1 to 2 atoms): 6 to 22 s each on 16 vCPUs (AMD EPYC).", "PBEsol bands of a bulk crystal, in VASP (2 atoms): 284 s on 16 vCPUs (AMD EPYC).", "RPBE relaxation of a bulk crystal, in VASP, 4 runs (1 to 2 atoms): 6 to 23 s each on 16 vCPUs (AMD EPYC).", "RPBE bands of a bulk crystal, in VASP (2 atoms): 62 s on 16 vCPUs (AMD EPYC).", "PBEsol relaxation of a film, in VASP, 2 runs (5 atoms): 52 to 170 s each on 16 vCPUs (AMD EPYC).", "r²SCAN relaxation of a film, in VASP (5 atoms): 156 s on 16 vCPUs (AMD EPYC).", "r²SCAN single point of a film, in VASP, 2 runs (5 atoms): 125 to 128 s each on 16 vCPUs (AMD EPYC).", "r²SCAN bands of a film, in VASP (5 atoms): 1,216 s on 16 vCPUs (AMD EPYC).", "r²SCAN single point of a bulk crystal, in VASP, 2 runs (1 to 2 atoms): 20 to 59 s each on 16 vCPUs (AMD EPYC).", "PBEsol bands of a film, in VASP (5 atoms): 396 s on 16 vCPUs (AMD EPYC).", "PBEsol single point of a bulk crystal, in VASP, 2 runs (1 to 2 atoms): 5 to 29 s each on 16 vCPUs (AMD EPYC).", "RPBE bands of a film, in VASP (5 atoms): 494 s on 16 vCPUs (Intel Xeon).", "RPBE single point of a bulk crystal, in VASP, 2 runs (1 to 2 atoms): 16 to 37 s each on 16 vCPUs (AMD EPYC, Intel Xeon)."]}